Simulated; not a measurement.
{"title": "GeCl₂ leaving (*Si)GeHCl₂, on Si(111), with one H on each top Si atom", "sort": "elimination of a divalent product", "process": "chemical etching, by neutral molecules or atoms in a vacuum, with no ions, light or solvent", "equation": "(*Si)GeHCl₂ → *SiH + GeCl₂(g)", "notation": "A star marks an atom that is bound to the rest of the solid, a dot a dangling bond, and (g) one molecule or atom in the gas.", "surface": "Si(111), with one H on each top Si atom. In place of one H, a further Ge atom with H, Cl and Cl was bound to the surface.", "series": [{"series": "A surface atom hands back one end group and leaves with two (the surface: Si(111), with one H on each top Si atom; the site: 1; the atom's end groups: HCl₂; the atom's bonds to the solid: 1; the added atom: Ge)", "what_changes": "the group that moves", "here": "H"}, {"series": "A surface atom hands back one end group and leaves with two (the surface: Si(111), with one H on each top Si atom; the site: 1; the atom's bonds to the solid: 1; the added atom: Ge; the group that moves: H)", "what_changes": "the atom's end groups", "here": "HCl₂"}], "method": {"slab": "The slab was cut from the bulk crystal, with 3 bilayers and an H-capped back. The lowest bilayer and its H are held. For this record DFT relaxed all but the 27 held atoms of the slab's 75 (GeSi₅₄H₁₈Cl₂), in a periodic cell of 11.53 by 11.53 Å at 120° (1.15 nm²) that is 27.5 Å high. The cell's sides and the held atoms' places were set beforehand, with our DFT code, another plane-wave PAW code.", "dft": "Plane-wave PAW DFT in VASP 6.6.1, with a cutoff of 500 eV, a 2×2 mesh of k-points shifted from Γ by 0.5 and 0.5 of a step, Gaussian smearing of 0.01 eV and a dipole correction. Each gas is one molecule in a box, at the same cutoff. The PAW datasets are VASP's Cl_h, Ge_d, H_GW and Si, whose projectors are applied in real space on slabs. Structures were converged on r²SCAN+rVV10's own forces, to 0.03 eV/Å unless a doubt says otherwise, by our optimiser, in which a learned potential only chooses the next point. Each energy is then a single point from a fresh start, with its total moment held at a whole number. Where a closed shell on a slab had orbitals that polarise easily, or a narrow gap, a start with opposed moments was tried too, and a triplet if that won, if the gap was narrow or, in r²SCAN+rVV10, if one atom had filled and empty levels close together. A molecule with a small gap was tried at other total moments. Other methods began from r²SCAN+rVV10's moments, and on a slab kept an open shell's total. The lowest state is given, and that search can miss a lower one. The values in HSE06-D3(BJ), rev-vdW-DF2 and RPBE are such single points on r²SCAN+rVV10's structures, and not those methods' own minima or saddles. RPBE has no dispersion term, so can put a state that dispersion binds, as it does a large adsorbed molecule, far too high. Short launches in RPBE start each run, seed its spins, and print the charges of r²SCAN+rVV10's orbitals, which they then hold still. Their energies and forces, of which VASP can warn, aren't used. HSE06's exact exchange is on VASP's coarser grid (PRECFOCK = Fast), which by an estimate puts about 1% of such cases off by 0.02 to 0.05 eV, or over 10% of a small value.", "search": "Paths were searched with the potential PET-MAD (PET-MAD-S 1.6, learned from r²SCAN without spin), with D3(BJ) added. From 1 choice of reacting atoms it relaxed 122 poses with the bonds half made, tried to climb from 18 of them to saddles, and drove the bonds from 10 other starts, and found 19 paths, repeats included. 3 of the lowest paths were then tried in DFT. The record gives the lowest, preferring those without side reactions. Each saddle has a negative curvature in DFT, and was followed down on both sides. A lower path, or another reaction altogether, may exist. Beside those counts, a second search from 33 new starts, with another learned potential, offered DFT one further path. The path that is given came from it. The lowest product was also sought by a second search, from new starts.", "clusters": "A value “on a cluster” is the slab's in HSE06-D3(BJ), plus the named method's less HSE06-D3(BJ)'s on H10Cl2GeSi4, which is cut from each structure around the reacting atoms, with H on its 9 cut bonds. A gas is its own cluster. Those runs are PySCF's, all-electron and scalar-relativistic (X2C), with density fitting and no counterpoise correction. The functionals are in x2c-TZVPPall with added diffuse functions, and the VV10 and rVV10 terms are evaluated on densities that were converged without them. CCSD(T) is on restricted Hartree–Fock orbitals in x2c-TZVPPall, with a frozen core, and without the empty natural orbitals that MP2 and HSE06 hardly fill. MP2 adds those orbitals and the step to x2c-QZVPPall with diffuse functions, without extrapolating. Whatever the cluster leaves out, such as most of a molecule's binding by dispersion, stays the hybrid's. As a test of the cut, the change from r²SCAN+rVV10 to HSE06-D3(BJ) in the barrier differs by 0.04 eV between cluster and slab, or 3% of that value. In six steps of deposition, ωB97M-V's values on a cluster lay a mean 0.07 eV (6%) from its values on the whole slab in our DFT code, mostly binding more, and 0.19 eV (25%) for one adsorption.", "zero_point_terms": "They are harmonic, from the vibrations of 8 atoms at and around the reacting bonds, with all the others held. DFT's are from central differences of 0.03 Å, which soften the turning of an X–H, so that a free H₂'s or HF's reads up to about 200i cm⁻¹. "}, "known_errors": ["Against seven measured activation energies of eliminations from silanes, halodisilanes and germanes in the gas, r²SCAN+rVV10 with zero-point terms was off by 0.18 eV on average (8%), and missed our mark on the changes between like reactions (0.28 eV off, or about 100% of their mean size). On those molecules ωB97M-V (7%) and CCSD(T) (5%) met our marks. Taking SiF₂, SiCl₂, GeCl₂ or GeBr₂ out of a whole dimer on a perfect (100) terrace needed about twice the energy that their measured desorption temperatures imply (2.1 eV or 93% more, for an assumed prefactor of 10¹⁴ per second), which missed our mark, so a real face probably loses them by another route. These checks, and any counts of repeated searches, are from calculations in our DFT code, another code. The quickest 26 of 28 steps that were searched afresh in both codes had the same sort of outcome, though in one a search found only a part of the path. Their r²SCAN+rVV10 barriers and other energies differed by a mean 0.018 eV (under 2%), and by at most 0.05 eV but for two reaction energies (0.13 and 0.28 eV), whose searches probably found different products. The other 2 weren't compared.", "In a random 44 steps with a whole barrier, a harder search from another seed moved that by a mean 0.04 eV (3%), and lowered no highest saddle by over 0.05 eV, but in two it found only a barrier 0.3 or 0.5 eV (5 or 48%) higher. Of eight with a partial or stray path, it lowered one by 1.05 eV (75% of those barriers' mean). Of 11 with no barrier, it gave a saddle in one. ", "Energies are electronic ones, extrapolated to no smearing, with no zero-point, thermal or entropy terms and no spin–orbit coupling. They hold for this slab and coverage, and the slab's size wasn't varied for this case."], "reacting_bonds": {"mechanism_searched": "The reacting Ge atom hands H to the Si atom below it, and leaves.", "site_and_mechanism": "directly", "bonds_to_form": ["Si46–H73"], "bonds_to_break": ["Ge72–H73", "Ge72–Si46"]}, "outcome": "One saddle was found on the path.", "values": [{"quantity": "barrier", "definition": "The energy of the saddle less that of the surface before the step.", "eV": {"r²SCAN+rVV10": 1.59, "CCSD(T) on a cluster": 1.73, "HSE06-D3(BJ)": 1.68, "rev-vdW-DF2": 1.44, "RPBE": 1.44, "ωB97M-V on a cluster": 1.71}, "agreement": "The slab's 3 methods with dispersion span 0.24 eV, or 15% of r²SCAN+rVV10's value.", "zero_point_term_to_add_eV": {"r²SCAN+rVV10": -0.06}}, {"quantity": "reverse barrier", "definition": "The energy of the saddle less that of the path's end.", "eV": {"r²SCAN+rVV10": 1.04, "CCSD(T) on a cluster": 1.12, "HSE06-D3(BJ)": 1.09, "rev-vdW-DF2": 1.13, "RPBE": 1.29, "ωB97M-V on a cluster": 1.21}, "agreement": "The slab's 3 methods with dispersion span 0.09 eV, or 9% of r²SCAN+rVV10's value.", "zero_point_term_to_add_eV": {"r²SCAN+rVV10": -0.01}}, {"quantity": "reaction energy", "definition": "The energy of the products apart less that of the surface before the step. It's negative where the step releases energy. The surface after is the lowest of 2 relaxed forms.", "eV": {"r²SCAN+rVV10": 0.97, "CCSD(T) on a cluster": 1.04, "HSE06-D3(BJ)": 1.17, "rev-vdW-DF2": 0.74, "RPBE": 0.06, "ωB97M-V on a cluster": 0.94}, "agreement": "The slab's 3 methods with dispersion agree on the sign, and span 0.43 eV, or 44% of r²SCAN+rVV10's value. RPBE, without dispersion, has the same sign as r²SCAN+rVV10.", "zero_point_term_to_add_eV": {"r²SCAN+rVV10": -0.04}}, {"quantity": "reaction energy before anything leaves", "definition": "The energy of the path's end less that of the surface before the step.", "eV": {"r²SCAN+rVV10": 0.55, "CCSD(T) on a cluster": 0.62, "HSE06-D3(BJ)": 0.59, "rev-vdW-DF2": 0.31, "RPBE": 0.15, "ωB97M-V on a cluster": 0.5}, "agreement": "The slab's 3 methods with dispersion agree on the sign, and span 0.28 eV, or 51% of r²SCAN+rVV10's value. RPBE, without dispersion, has the same sign as r²SCAN+rVV10.", "zero_point_term_to_add_eV": {"r²SCAN+rVV10": -0.05}}, {"quantity": "desorption energy of what leaves", "definition": "The energy of the products apart less that of the path's end. It includes the surface's relaxation afterwards, and no barrier to it was searched for.", "eV": {"r²SCAN+rVV10": 0.43, "CCSD(T) on a cluster": 0.43, "HSE06-D3(BJ)": 0.58, "rev-vdW-DF2": 0.42, "RPBE": -0.09, "ωB97M-V on a cluster": 0.44}, "agreement": "The slab's 3 methods with dispersion agree on the sign, and span 0.16 eV, or 37% of r²SCAN+rVV10's value. RPBE, without dispersion, has the opposite sign to r²SCAN+rVV10.", "zero_point_term_to_add_eV": {"r²SCAN+rVV10": 0.0}}], "rate_constants": {"about": "log₁₀ of rates in s⁻¹ over one saddle at one site, by harmonic transition-state theory. Each takes its method's energies, and r²SCAN+rVV10's quantum vibrations of the atoms that the zero-point terms cover, with those under 50 cm⁻¹ raised to that. The spread is that of the methods with dispersion. It isn't the whole error, since tunnelling, other paths, anharmonic motion and the other atoms' entropy are left out. None is given where a barrier is too low for the theory, or from a molecule that the method binds by under 3kT. They haven't been checked against measurements, and aren't rates of growth or etching.", "tables": [{"of": "From the surface before the step over the saddle.", "rates": [{"celsius": 25, "log10_per_second": {"r²SCAN+rVV10": -13.4, "CCSD(T) on a cluster": -15.8, "HSE06-D3(BJ)": -14.9, "rev-vdW-DF2": -10.9, "RPBE": -10.8, "ωB97M-V on a cluster": -15.5}, "spread_in_decades": 4.9}, {"celsius": 250, "log10_per_second": {"r²SCAN+rVV10": -2.2, "CCSD(T) on a cluster": -3.6, "HSE06-D3(BJ)": -3.0, "rev-vdW-DF2": -0.7, "RPBE": -0.7, "ωB97M-V on a cluster": -3.4}, "spread_in_decades": 2.9}, {"celsius": 600, "log10_per_second": {"r²SCAN+rVV10": 3.8, "CCSD(T) on a cluster": 3.0, "HSE06-D3(BJ)": 3.3, "rev-vdW-DF2": 4.7, "RPBE": 4.7, "ωB97M-V on a cluster": 3.1}, "spread_in_decades": 1.7}]}, {"of": "Backwards from the path's end over the saddle.", "rates": [{"celsius": 25, "log10_per_second": {"r²SCAN+rVV10": -5.3, "CCSD(T) on a cluster": -6.6, "HSE06-D3(BJ)": -6.1, "rev-vdW-DF2": -6.7, "RPBE": null, "ωB97M-V on a cluster": -8.3}, "spread_in_decades": 3.0}, {"celsius": 250, "log10_per_second": {"r²SCAN+rVV10": 2.1, "CCSD(T) on a cluster": 1.4, "HSE06-D3(BJ)": 1.6, "rev-vdW-DF2": 1.3, "RPBE": null, "ωB97M-V on a cluster": 0.4}, "spread_in_decades": 1.7}, {"celsius": 600, "log10_per_second": {"r²SCAN+rVV10": 6.1, "CCSD(T) on a cluster": 5.6, "HSE06-D3(BJ)": 5.8, "rev-vdW-DF2": 5.6, "RPBE": null, "ωB97M-V on a cluster": 5.1}, "spread_in_decades": 1.0}]}]}, "notes": ["A separate search over sites and conformers found no product of this equation alone that lies more than 0.05 eV below this path's."], "states": {"about": "All of these are r²SCAN+rVV10's, unless a key names another method. An atom's number is its place in the cell, and a bonded neighbour is any atom within about 1.3 times the sum of the covalent radii, which at a saddle can be a mere contact. Energies count from the surface before the step, with any arriving gas far away. An imaginary wavenumber is from DFT's curvature along a direction that the optimiser's model gave, so its size is roughly a lower limit. Stiff vibrations are the harmonic ones above 1300 cm⁻¹, of the atoms around the reacting bonds alone. A slab's gap and edges are those of the whole thin slab at its k-points, surface states and underside included, so they aren't the material's own. Those points omit Γ, so they can overstate even the slab's gap, and serve only to compare states. Where a molecule has no bound empty level, its LUMO is a state of its box. The dipole is the whole cell's, and is positive where its positive end is on top. Bader's charges are left out where their basins were doubtful, and on a slab with covalent bonds between like atoms, where their signs can mislead. Hirshfeld's are on another scale, and are usually several times smaller. ", "in_order": [{"state": "the surface before the step", "is": "a minimum", "energy_eV": 0.0, "lengths_Å": {"Si46–H73": 3.39, "Ge72–H73": 1.53, "Ge72–Si46": 2.39}, "stiff_vibrations_per_cm": [2112], "bonded_neighbours_Å": {"Si46": "Si37 2.35, Si45 2.35, Si43 2.35, Ge72 2.39", "Ge72": "H73 1.53, Cl75 2.16, Cl74 2.16, Si46 2.39", "H73": "Ge72 1.53"}, "hirshfeld_charges_e": {"Si46": 0.01, "Ge72": 0.28, "H73": -0.05}, "gap_eV": {"r²SCAN+rVV10": 1.43, "HSE06-D3(BJ)": 1.85}, "band_edges_from_the_vacuum_eV": {"r²SCAN+rVV10": {"highest_filled": -5.54, "lowest_empty": -4.11}, "HSE06-D3(BJ)": {"highest_filled": -5.78, "lowest_empty": -3.93}}, "dipole_e_Å": -0.31}, {"state": "the path's start", "is": "a minimum", "energy_eV": 0.0, "lengths_Å": {"Si46–H73": 3.39, "Ge72–H73": 1.53, "Ge72–Si46": 2.39}}, {"state": "the saddle", "is": "a saddle", "energy_eV": 1.59, "lengths_Å": {"Si46–H73": 1.92, "Ge72–H73": 1.72, "Ge72–Si46": 2.44}, "angles_deg": {"Ge72–H73–Si46": 84, "Ge72–Si46–H73": 44}, "imaginary_wavenumber_per_cm": 270, "stiff_vibrations_per_cm": [1457], "bonded_neighbours_Å": {"Si46": "Si37 2.34, Si43 2.35, Si45 2.37, Ge72 2.44", "Ge72": "H73 1.72, Cl75 2.17, Cl74 2.17, Si46 2.44", "H73": "Ge72 1.72"}, "hirshfeld_charges_e": {"Si46": 0.07, "Ge72": 0.22, "H73": -0.08}, "gap_eV": {"r²SCAN+rVV10": 1.4, "HSE06-D3(BJ)": 1.83}, "dipole_e_Å": -0.42}, {"state": "the path's end", "is": "a minimum", "energy_eV": 0.55, "lengths_Å": {"Si46–H73": 1.54, "Ge72–H73": 2.01, "Ge72–Si46": 3.54}, "stiff_vibrations_per_cm": [1887], "bonded_neighbours_Å": {"Si46": "H73 1.54, Si45 2.34, Si37 2.34, Si43 2.34", "Ge72": "Cl75 2.21, Cl74 2.21", "H73": "Si46 1.54"}, "hirshfeld_charges_e": {"Si46": 0.08, "Ge72": 0.31, "H73": -0.09}, "gap_eV": {"r²SCAN+rVV10": 1.42, "HSE06-D3(BJ)": 1.85}, "dipole_e_Å": -0.31}, {"state": "the surface after the step", "is": "a minimum", "lengths_Å": {"Si46–H73": 1.5}, "stiff_vibrations_per_cm": [2144], "bonded_neighbours_Å": {"Si46": "H73 1.50, Si45 2.35, Si37 2.35, Si43 2.35", "H73": "Si46 1.50"}, "hirshfeld_charges_e": {"Si46": 0.06, "H73": -0.07}, "gap_eV": {"r²SCAN+rVV10": 1.43, "HSE06-D3(BJ)": 1.85}, "band_edges_from_the_vacuum_eV": {"r²SCAN+rVV10": {"highest_filled": -5.05, "lowest_empty": -3.62}, "HSE06-D3(BJ)": {"highest_filled": -5.3, "lowest_empty": -3.45}}, "dipole_e_Å": 0.0}, {"state": "the leaving gas", "is": "a molecule of GeCl₂", "bonded_neighbours_Å": {"Ge72": "Cl75 2.18, Cl74 2.18"}, "hirshfeld_charges_e": {"Ge72": 0.36}, "homo_lumo_gap_eV": {"r²SCAN+rVV10": 3.6, "HSE06-D3(BJ)": 4.35}}]}, "structures": {"about": "Positions in Å of the reacting groups and the atoms that hold them, with the vacuum along +z. The minima and saddles are r²SCAN+rVV10's. The slab is periodic in its plane, so two bonded atoms may be printed a cell apart.", "the path's start": "Si37 5.79 5.55 13.77; Si43 1.91 5.55 13.77; Si45 3.85 2.20 13.79; Si46 3.85 4.44 14.49; Ge72 3.85 4.59 16.87; H73 3.85 5.98 17.51; Cl74 2.12 3.58 17.71; Cl75 5.56 3.56 17.71", "the saddle": "Si37 5.80 5.57 13.77; Si43 1.88 5.57 13.77; Si45 3.84 2.23 13.76; Si46 3.84 4.49 14.47; Ge72 3.85 4.42 16.90; H73 3.84 5.80 15.87; Cl74 2.11 5.08 18.03; Cl75 5.58 5.10 18.03", "the path's end": "Si37 5.79 5.56 13.78; Si43 1.90 5.56 13.79; Si45 3.85 2.19 13.74; Si46 3.85 4.42 14.44; Ge72 3.85 4.17 17.97; H73 3.86 4.32 15.97; Cl74 2.13 5.56 18.07; Cl75 5.51 5.62 18.12"}, "run_times": ["relaxations with the learned potential PET-MAD and D3(BJ) (75 atoms): 39 s on 8 vCPUs (AMD EPYC).", "search for the step's paths with the learned potential PET-MAD and D3(BJ) (75 atoms): 988 s on 16 vCPUs (AMD EPYC).", "starts for a second search with the learned potential PET-MAD and D3(BJ) (75 atoms): 326 s on 8 vCPUs (AMD EPYC).", "searches for saddles and their ends with a learned potential, and not DFT (75 atoms): 22 s on one shared H100.", "single points on a second search's paths with the learned potential PET-MAD and D3(BJ) (75 atoms): 21 s on 4 vCPUs (AMD EPYC).", "search for the lowest product with the learned potential PET-MAD and D3(BJ) (75 atoms): 156 s on 16 vCPUs (AMD EPYC).", "first guesses at the step's saddles with the learned potential PET-MAD and D3(BJ) (75 atoms): 318 s on 16 vCPUs (AMD EPYC).", "relaxations with a learned potential, and not DFT (72 atoms): 8 s on one shared H100.", "checks of the proposed structures with the learned potential PET-MAD and D3(BJ) (75 atoms): 14 s on 8 vCPUs (AMD EPYC).", "single points of a molecule or a capped cluster in HSE06-D3(BJ), ωB97M-V, r²SCAN+rVV10, in a triple-zeta basis, in PySCF, 5 runs (3 to 17 atoms): 19 to 121 s each on 8 vCPUs (AMD EPYC, Intel Xeon).", "CCSD(T) of a molecule or a capped cluster in a triple-zeta basis, with MP2 in a quadruple-zeta one, in PySCF, 3 runs (17 atoms): 475 to 612 s each on 16 vCPUs (AMD EPYC).", "CCSD(T) of a molecule or a capped cluster in a triple-zeta basis, with MP2 in a quadruple-zeta one, in PySCF, 2 runs (3 to 14 atoms): 20 to 48 s each on 8 vCPUs (Intel Xeon)."]}